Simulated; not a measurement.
{"material": "amorphous SiO₂/largely crystalline HfO₂ with an oxide layer of 75% Sc and 25% Ta", "family": "dipole layers between amorphous silica and largely crystalline hafnia", "design": {"dopant": "Ta", "codopant": "Sc", "share": 75}, "added_cations_1e14_per_cm2": {"Sc": 5.44, "Ta": 1.81}, "method": "Learned potentials made this structure. NEP89 quenched the two films, and PET-MAD relaxed them, and then, with every mass set to 25 u, melted the middle of the stack at 5000 K, held it at 3200 K for 4.5 ps, cooled it to 1400 K in 9 ps and then to 100 K, and relaxed it. r²SCAN at 500 eV (PAW, Γ point, dipole correction) then relaxed it for up to 12 steps, towards 0.12 eV/Å. Atoms tagged 0 stayed where the potentials put them, and those tagged 2 moved as one body. The undoped stacks' and crystalline oxides' values were calculated beforehand in the DFT code, with the same PAW files. A threshold shift is the vacuum step of a blank, which is the same stack with a layer of HfO₂, less this stack's.", "check_against_measurements": "This method missed its check: for six elements, differences between mean shifts were 0.32 V off, where 0.25 was allowed and predicting no change gives 0.44. That supports a large change's direction, and not its size. The other quantities are unchecked. Measured with Sc alone, in other stacks: −0.05 V for a whole film of its oxide, with fixed charge taken out (Adachi et al., ECS Transactions 11(4), 157, 2007).", "limits": "There is no silicon channel, gate metal or fixed charge, and the layer was put at the interface by hand. The potentials have no explicit long-range electrostatics. PET-MAD's energies favour large dipoles more than r²SCAN's do, so it probably exaggerates differences between layers. The slab's free faces can set its gap. The melt's height is fixed by an assumed volume for each oxide, which the added thickness mostly repeats.", "note": "This is one small glass. Its step scatters from glass to glass by 0.6 to 1.2 V, depending on the layer, so only the mean of many is a prediction. A state's shares are as the DFT code divides it among the atoms, and another division would give other shares.", "zero_of_the_shifts": "The blank only adds HfO₂ to HfO₂, which should shift nothing, yet its vacuum step lies 0.26 ± 0.05 V from that of the stack with no layer, for an unknown cause. So the zero of these shifts is unsure by about that much, and those from the blank were mostly more negative than the measured ones. This layer's mean shift is negative from the blank and positive from the stack with no layer, so the calculation doesn't show which way it moves a threshold.", "threshold_shift_of_all_cells_V": {"mean": -0.131, "standard_error": 0.081, "cells": 126, "mean_from_the_stack_with_no_layer": 0.129}, "r2SCAN": {"vacuum_step_hafnia_less_silica_eV": -3.042, "slab_gap_eV": 1.662, "highest_filled_state_shares": {"O": 0.95, "Si": 0.05, "Hf": 0.0, "Sc": 0.0, "Ta": 0.0}, "lowest_empty_state_shares": {"O": 0.38, "Si": 0.0, "Hf": 0.18, "Sc": 0.11, "Ta": 0.32}, "threshold_shift_V": 1.987, "largest_force_left_eV_per_angstrom": 0.23, "dopants": {"Sc": {"effective_coordination_number": 4.86, "oxygen_bond_angstrom": 2.076, "share_of_its_oxygens_on_Si": 0.32, "share_of_its_oxygens_on_Hf": 0.5}, "Ta": {"effective_coordination_number": 4.67, "oxygen_bond_angstrom": 1.913, "share_of_its_oxygens_on_Si": 0.2, "share_of_its_oxygens_on_Hf": 0.5}}, "Si_O_Si_bridges": 44, "oxygens_on_one_Si": 8, "O_O_bonds": 0}, "structure_from_the_learned_potentials": {"cell_angstrom": [10.5, 10.5, 29.0], "elements": "O Si O O O Si Si Si Si O O Si O O Si O O Si O O O Si O O O O O Si Si Si O O O O O Si O Si O Si O O O Si Si O O O Si Si O O Si O Si O O O O O O Si O O Si O O O O O O Si Hf O O Hf O Hf O Hf O O Hf O Hf O O O O O Hf Hf Hf O O Hf O O O Hf O Hf O Hf O O O O Hf Hf Hf Hf O Hf O O O Hf O O O O O Hf O Hf O O O O Hf O O O O Hf O O O O O Hf O O O Sc Sc O Ta Sc Ta O Sc O O O O O O O O O O Sc Sc O", "tags": "0001011010000111101011011110001101000101110000011001111010000110010101112222112111222211111122212211222211112211122221122121221111122111212222111111111111111111111111", "positions_angstrom": [[9.705, 2.914, 5.286], [5.353, 4.503, 6.697], [2.316, 9.972, 5.81], [6.205, 3.461, 10.529], [0.91, 6.389, 7.626], [7.92, 8.864, 11.768], [5.176, 1.474, 13.699], [0.956, 6.766, 6.027], [2.269, 7.446, 11.396], [6.154, 0.969, 7.892], [7.594, 1.298, 5.724], [10.492, 2.656, 8.436], [0.578, 3.699, 7.34], [5.814, 8.169, 9.268], [4.781, 2.735, 10.85], [1.591, 7.363, 9.943], [1.692, 10.224, 10.535], [9.18, 1.547, 6.062], [5.085, 10.275, 10.263], [6.654, 5.392, 6.317], [1.191, 3.515, 11.653], [1.402, 10.014, 12.116], [1.204, 1.643, 8.814], [0.105, 0.195, 12.813], [6.284, 2.338, 14.463], [4.959, 1.866, 12.182], [9.621, 5.041, 11.872], [7.882, 5.614, 7.323], [3.874, 9.891, 6.347], [2.011, 6.292, 8.812], [1.324, 8.354, 12.347], [6.628, 6.036, 10.179], [5.508, 2.968, 6.18], [2.323, 5.933, 11.989], [10.183, 0.298, 5.713], [0.75, 9.684, 6.276], [4.953, 0.424, 5.644], [7.216, 7.37, 9.416], [9.308, 1.839, 7.661], [2.323, 4.535, 11.133], [9.719, 0.139, 9.964], [3.774, 3.904, 11.282], [0.666, 5.363, 5.204], [6.073, 1.426, 6.326], [3.725, 6.947, 6.509], [9.153, 5.271, 6.478], [5.13, 4.514, 8.318], [2.125, 4.87, 9.55], [10.087, 3.609, 11.284], [10.303, 4.247, 6.019], [4.221, 5.457, 6.052], [9.937, 3.505, 9.689], [0.641, 0.128, 9.287], [8.099, 10.392, 12.282], [6.355, 4.608, 9.429], [3.804, 10.355, 7.911], [9.279, 2.366, 11.922], [2.442, 7.147, 5.573], [4.506, 8.368, 6.272], [0.769, 9.697, 7.909], [0.193, 8.203, 5.81], [5.111, 8.725, 10.623], [3.951, 1.545, 14.837], [7.91, 7.113, 7.973], [4.909, 0.551, 8.861], [3.793, 8.034, 11.206], [7.689, 4.542, 8.544], [4.335, 1.945, 9.523], [3.37, 6.848, 8.106], [2.651, 10.42, 13.019], [8.274, 8.197, 10.347], [9.218, 1.017, 12.793], [1.017, 6.368, 23.358], [1.009, 2.366, 21.789], [1.017, 4.891, 21.974], [4.515, 1.114, 23.37], [6.908, 7.646, 15.597], [2.769, 9.962, 18.459], [2.767, 5.218, 23.79], [1.108, 2.131, 19.647], [2.782, 3.495, 20.103], [6.162, 0.234, 16.431], [6.264, 3.777, 22.264], [6.267, 10.466, 23.796], [1.013, 1.111, 23.369], [8.013, 10.145, 21.975], [5.902, 3.586, 20.092], [9.812, 8.867, 16.583], [2.911, 8.729, 20.108], [0.708, 6.069, 17.909], [6.192, 4.569, 18.362], [4.383, 2.163, 19.678], [8.015, 6.367, 23.36], [4.512, 7.615, 21.782], [1.015, 10.146, 21.968], [9.807, 4.527, 18.29], [2.764, 2.408, 23.744], [8.01, 2.367, 21.784], [6.252, 1.065, 19.703], [9.889, 9.992, 18.433], [6.268, 7.657, 23.737], [8.014, 1.116, 23.368], [4.516, 10.142, 21.981], [2.765, 3.776, 22.268], [9.971, 3.449, 20.082], [8.209, 0.596, 18.162], [5.433, 10.376, 13.751], [9.843, 6.666, 15.33], [6.265, 9.029, 22.265], [9.764, 9.032, 22.254], [6.309, 10.109, 18.264], [2.729, 4.918, 18.052], [9.899, 0.929, 19.969], [4.516, 6.362, 23.365], [2.759, 7.66, 23.735], [9.758, 2.412, 23.746], [8.011, 7.617, 21.775], [0.919, 7.191, 19.735], [2.758, 6.212, 19.592], [9.766, 5.222, 23.788], [4.514, 4.891, 21.975], [9.335, 3.608, 16.466], [9.766, 7.662, 23.725], [4.62, 7.365, 19.668], [4.512, 2.363, 21.785], [2.764, 9.028, 22.26], [4.344, 3.456, 17.941], [1.17, 3.539, 18.086], [6.358, 6.159, 19.78], [6.248, 8.725, 20.127], [7.996, 7.291, 19.729], [9.766, 10.468, 23.786], [6.265, 5.216, 23.788], [7.99, 3.632, 18.707], [4.62, 8.671, 18.074], [8.144, 1.956, 19.735], [2.76, 10.465, 23.789], [1.123, 8.559, 18.298], [8.015, 4.894, 21.972], [1.017, 7.616, 21.771], [6.262, 2.408, 23.739], [9.763, 3.779, 22.269], [4.734, 6.038, 17.896], [9.738, 8.705, 20.058], [9.671, 6.119, 19.873], [3.513, 9.965, 14.624], [5.196, 1.961, 16.404], [8.834, 1.618, 14.283], [8.498, 7.449, 16.475], [9.137, 6.081, 13.402], [8.025, 3.143, 15.22], [2.747, 0.904, 19.973], [1.093, 7.554, 16.46], [2.667, 8.992, 16.293], [6.24, 8.602, 11.832], [2.67, 6.174, 16.373], [8.25, 7.89, 13.039], [6.596, 3.505, 16.586], [8.031, 4.662, 14.207], [4.312, 0.804, 18.023], [7.836, 8.539, 18.1], [8.196, 6.019, 17.72], [1.067, 0.61, 18.073], [4.202, 7.456, 16.386], [6.224, 8.628, 13.955], [4.467, 8.081, 14.527]]}, "structure_after_r2SCAN": {"cell_angstrom": [10.5, 10.5, 29.0], "elements": "O Si O O O Si Si Si Si O O Si O O Si O O Si O O O Si O O O O O Si Si Si O O O O O Si O Si O Si O O O Si Si O O O Si Si O O Si O Si O O O O O O Si O O Si O O O O O O Si Hf O O Hf O Hf O Hf O O Hf O Hf O O O O O Hf Hf Hf O O Hf O O O Hf O Hf O Hf O O O O Hf Hf Hf Hf O Hf O O O Hf O O O O O Hf O Hf O O O O Hf O O O O Hf O O O O O Hf O O O Sc Sc O Ta Sc Ta O Sc O O O O O O O O O O Sc Sc O", "tags": "0001011010000111101011011110001101000101110000011001111010000110010101112222112111222211111122212211222211112211122221122121221111122111212222111111111111111111111111", "positions_angstrom": [[9.705, 2.914, 5.286], [5.353, 4.503, 6.697], [2.316, 9.972, 5.81], [6.228, 3.436, 10.515], [0.91, 6.389, 7.626], [8.015, 8.759, 11.759], [5.301, 1.366, 13.63], [0.956, 6.766, 6.027], [2.382, 7.423, 11.375], [6.154, 0.969, 7.892], [7.594, 1.298, 5.724], [10.492, 2.656, 8.436], [0.578, 3.699, 7.34], [5.912, 8.202, 9.307], [4.8, 2.733, 10.836], [1.627, 7.353, 9.962], [1.89, 10.198, 10.452], [9.18, 1.547, 6.062], [5.126, 10.28, 10.275], [6.654, 5.392, 6.317], [1.226, 3.512, 11.646], [1.626, 9.991, 12.032], [1.204, 1.643, 8.814], [0.378, 0.222, 12.747], [6.506, 2.108, 14.397], [4.954, 1.92, 12.21], [9.634, 5.015, 11.807], [7.882, 5.614, 7.323], [3.874, 9.891, 6.347], [2.011, 6.292, 8.812], [1.492, 8.354, 12.351], [6.624, 6.015, 10.19], [5.508, 2.968, 6.18], [2.39, 5.917, 11.995], [10.183, 0.298, 5.713], [0.75, 9.684, 6.276], [4.953, 0.424, 5.644], [7.262, 7.333, 9.434], [9.308, 1.839, 7.661], [2.357, 4.532, 11.116], [9.873, 0.145, 10.144], [3.809, 3.916, 11.259], [0.666, 5.363, 5.204], [6.073, 1.426, 6.326], [3.725, 6.947, 6.509], [9.153, 5.271, 6.478], [5.13, 4.514, 8.318], [2.122, 4.865, 9.545], [10.133, 3.583, 11.254], [10.303, 4.247, 6.019], [4.221, 5.457, 6.052], [9.936, 3.506, 9.677], [0.708, 0.114, 9.314], [8.264, 10.284, 12.257], [6.355, 4.6, 9.423], [3.804, 10.355, 7.911], [9.337, 2.358, 11.932], [2.442, 7.147, 5.573], [4.506, 8.368, 6.272], [0.769, 9.697, 7.909], [0.193, 8.203, 5.81], [5.234, 8.738, 10.684], [4.206, 1.273, 14.909], [7.91, 7.113, 7.973], [4.909, 0.551, 8.861], [3.904, 7.993, 11.2], [7.689, 4.542, 8.544], [4.323, 1.934, 9.532], [3.37, 6.848, 8.106], [2.898, 10.353, 12.942], [8.393, 8.059, 10.367], [9.432, 0.89, 12.589], [1.494, 5.76, 23.23], [1.486, 1.758, 21.662], [1.494, 4.283, 21.846], [4.992, 0.506, 23.243], [7.337, 7.209, 15.506], [3.236, 9.41, 18.307], [3.244, 4.61, 23.663], [1.586, 1.597, 19.51], [3.253, 2.888, 20.024], [6.631, -0.48, 16.131], [6.741, 3.169, 22.136], [6.744, 9.858, 23.669], [1.49, 0.503, 23.242], [8.49, 9.537, 21.848], [6.392, 2.999, 19.983], [10.242, 8.355, 16.516], [3.381, 8.153, 19.972], [1.143, 5.576, 17.727], [6.651, 4.042, 18.285], [4.855, 1.604, 19.549], [8.492, 5.759, 23.233], [4.989, 7.007, 21.655], [1.492, 9.538, 21.841], [10.278, 4.002, 18.146], [3.241, 1.8, 23.617], [8.487, 1.759, 21.657], [6.723, 0.493, 19.564], [10.364, 9.47, 18.317], [6.744, 7.049, 23.61], [8.491, 0.508, 23.241], [4.993, 9.534, 21.854], [3.242, 3.168, 22.141], [10.457, 2.882, 19.955], [8.654, 0.069, 18.008], [5.574, 10.282, 13.562], [10.221, 6.272, 15.153], [6.742, 8.421, 22.138], [10.241, 8.424, 22.127], [6.777, 9.557, 18.107], [3.201, 4.448, 17.811], [10.352, 0.383, 19.843], [4.993, 5.754, 23.238], [3.236, 7.052, 23.608], [10.234, 1.804, 23.619], [8.488, 7.009, 21.648], [1.381, 6.642, 19.582], [3.21, 5.647, 19.411], [10.243, 4.614, 23.66], [4.991, 4.283, 21.847], [9.747, 3.238, 16.316], [10.242, 7.054, 23.598], [5.075, 6.811, 19.519], [4.989, 1.755, 21.658], [3.241, 8.42, 22.133], [4.791, 2.93, 17.841], [1.659, 3.047, 17.974], [6.802, 5.609, 19.708], [6.7, 8.179, 19.982], [8.457, 6.725, 19.6], [10.243, 9.86, 23.658], [6.742, 4.608, 23.661], [8.475, 3.136, 18.642], [5.068, 8.139, 17.932], [8.604, 1.415, 19.595], [3.237, 9.857, 23.662], [1.599, 8.042, 18.178], [8.492, 4.286, 21.845], [1.494, 7.008, 21.644], [6.739, 1.8, 23.612], [10.24, 3.171, 22.142], [5.206, 5.518, 17.753], [10.204, 8.14, 19.929], [10.144, 5.562, 19.739], [3.782, 9.669, 14.46], [5.627, 1.453, 16.304], [9.07, 1.348, 14.173], [8.9, 6.938, 16.383], [9.154, 5.973, 13.341], [8.359, 2.843, 15.105], [3.238, 0.33, 19.808], [1.507, 7.086, 16.282], [3.068, 8.546, 16.165], [6.366, 8.571, 11.876], [3.137, 5.742, 16.207], [8.419, 7.868, 13.079], [7.066, 2.893, 16.606], [8.226, 4.46, 14.263], [4.858, 0.241, 17.868], [8.276, 8.016, 18.009], [8.592, 5.505, 17.637], [1.533, 0.093, 17.952], [4.671, 7.052, 16.172], [6.738, 8.844, 14.255], [4.986, 7.953, 14.479]]}, "run_times": ["melt and quench of 2 cells with the learned potential PET-MAD, 64 runs (166 atoms): 2,144 to 5,477 s each on 4 vCPUs (AMD EPYC, Intel Xeon).", "r²SCAN relaxation, 127 runs (166 atoms): 121 to 1,001 s each on 16 vCPUs (AMD EPYC, Intel Xeon).", "HSE06 single point, 4 runs (166 atoms): 422 to 528 s each on 16 vCPUs (AMD EPYC)."]}